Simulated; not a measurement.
{"series": "dissociative adsorption, as the crystal changes (reaction: SiH₄(g) → SiH₃* + H*; face: (001)-2×1; cover of the other sites: none; site: neighbouring atoms of two dimers in one row)", "what_changes": "the crystal", "about": "These values are gathered from the members' own records, and the series may have further members that aren't given here. A pair of members is compared in the methods that have both. The methods disagree on it if two put it in opposite orders, each by more than any stated margin, and it's otherwise too close to tell if one is within that margin. Signs are counted likewise. A percentage is null where the mean size is within the margin. Agreement between methods doesn't show that they're right.", "quantities": [{"quantity": "the barrier from the lowest earlier minimum on the surface to the saddle, in eV", "methods_and_checks": ["Plane-wave PAW DFT on slabs in the DFT code, with no zero-point terms. A learned potential proposed the structures, r²SCAN+rVV10 converged them, and any other method is a single point on those. This sort of step missed our check against measurements. Against 3 measured activation energies of hydrides' and HCl's sticking on Si(001) and Ge(001), with zero-point terms added and the lowest of our mechanisms for each, r²SCAN+rVV10 was off by 0.33 eV on average (98% of their mean size), and too low in each. On the same structures the error was 0.26 eV (77%) in HSE06-D3(BJ), 0.21 eV (62%) in rev-vdW-DF2, 0.19 eV (57%) in RPBE. An apparent activation energy of sticking is only a rough measure of the saddle's energy from the gas. RPBE has no dispersion term, so can put a state that dispersion binds, as it does a large adsorbed molecule, far too high. The methods' agreement is therefore also counted without it."], "members": [{"member": "Ge, at neighbouring atoms of two dimers in one row (bare Ge and bare Ge)", "note": "Its own record lists a doubt.", "r²SCAN+rVV10": 0.61, "HSE06-D3(BJ)": 0.73, "rev-vdW-DF2": 0.62, "RPBE": 0.48}, {"member": "Si, at neighbouring atoms of two dimers in one row (bare Si and bare Si)", "note": "Its own record lists a doubt.", "r²SCAN+rVV10": 0.42, "HSE06-D3(BJ)": 0.5, "rev-vdW-DF2": 0.4, "RPBE": 0.24}], "agreement": {"margin": 0.03, "all methods but RPBE": {"on_each_member's_sign": {"agree": 2, "disagree": 0}, "on_each_pair's_order": {"agree": 1, "disagree": 0}}, "all methods": {"on_each_member's_sign": {"agree": 2, "disagree": 0}, "on_each_pair's_order": {"agree": 1, "disagree": 0}}, "HSE06-D3(BJ) against r²SCAN+rVV10": {"on_each_member's_sign": {"agree": 2, "disagree": 0}, "on_each_pair's_order": {"agree": 1, "disagree": 0}, "mean_difference": 0.1, "mean_absolute_difference_as_percent_of_the_mean_size": 19.4, "mean_absolute_difference_in_changes_between_members_as_percent_of_their_mean_size": 21.1}, "rev-vdW-DF2 against r²SCAN+rVV10": {"on_each_member's_sign": {"agree": 2, "disagree": 0}, "on_each_pair's_order": {"agree": 1, "disagree": 0}, "mean_difference": -0.005, "mean_absolute_difference_as_percent_of_the_mean_size": 2.9, "mean_absolute_difference_in_changes_between_members_as_percent_of_their_mean_size": 15.8}, "RPBE against r²SCAN+rVV10": {"on_each_member's_sign": {"agree": 2, "disagree": 0}, "on_each_pair's_order": {"agree": 1, "disagree": 0}, "mean_difference": -0.155, "mean_absolute_difference_as_percent_of_the_mean_size": 30.1, "mean_absolute_difference_in_changes_between_members_as_percent_of_their_mean_size": 26.3}}}, {"quantity": "the largest rise on the whole way from the reactants to the products, any desorption included, in eV", "methods_and_checks": ["Plane-wave PAW DFT on slabs in the DFT code, with no zero-point terms. A learned potential proposed the structures, r²SCAN+rVV10 converged them, and any other method is a single point on those. This sort of step missed our check against measurements. Against 3 measured activation energies of hydrides' and HCl's sticking on Si(001) and Ge(001), with zero-point terms added and the lowest of our mechanisms for each, r²SCAN+rVV10 was off by 0.33 eV on average (98% of their mean size), and too low in each. On the same structures the error was 0.26 eV (77%) in HSE06-D3(BJ), 0.21 eV (62%) in rev-vdW-DF2, 0.19 eV (57%) in RPBE. An apparent activation energy of sticking is only a rough measure of the saddle's energy from the gas. RPBE has no dispersion term, so can put a state that dispersion binds, as it does a large adsorbed molecule, far too high. The methods' agreement is therefore also counted without it."], "members": [{"member": "Ge, at neighbouring atoms of two dimers in one row (bare Ge and bare Ge)", "note": "Its own record lists a doubt.", "r²SCAN+rVV10": 0.61, "HSE06-D3(BJ)": 0.73, "rev-vdW-DF2": 0.62, "RPBE": 0.7}, {"member": "Si, at neighbouring atoms of two dimers in one row (bare Si and bare Si)", "note": "Its own record lists a doubt.", "r²SCAN+rVV10": 0.42, "HSE06-D3(BJ)": 0.5, "rev-vdW-DF2": 0.4, "RPBE": 0.4}], "agreement": {"margin": 0.03, "all methods but RPBE": {"on_each_member's_sign": {"agree": 2, "disagree": 0}, "on_each_pair's_order": {"agree": 1, "disagree": 0}}, "all methods": {"on_each_member's_sign": {"agree": 2, "disagree": 0}, "on_each_pair's_order": {"agree": 1, "disagree": 0}}, "HSE06-D3(BJ) against r²SCAN+rVV10": {"on_each_member's_sign": {"agree": 2, "disagree": 0}, "on_each_pair's_order": {"agree": 1, "disagree": 0}, "mean_difference": 0.1, "mean_absolute_difference_as_percent_of_the_mean_size": 19.4, "mean_absolute_difference_in_changes_between_members_as_percent_of_their_mean_size": 21.1}, "rev-vdW-DF2 against r²SCAN+rVV10": {"on_each_member's_sign": {"agree": 2, "disagree": 0}, "on_each_pair's_order": {"agree": 1, "disagree": 0}, "mean_difference": -0.005, "mean_absolute_difference_as_percent_of_the_mean_size": 2.9, "mean_absolute_difference_in_changes_between_members_as_percent_of_their_mean_size": 15.8}, "RPBE against r²SCAN+rVV10": {"on_each_member's_sign": {"agree": 2, "disagree": 0}, "on_each_pair's_order": {"agree": 1, "disagree": 0}, "mean_difference": 0.035, "mean_absolute_difference_as_percent_of_the_mean_size": 10.7, "mean_absolute_difference_in_changes_between_members_as_percent_of_their_mean_size": 57.9}}}, {"quantity": "the saddle's energy from the gas, in eV", "methods_and_checks": ["Plane-wave PAW DFT on slabs in the DFT code, with no zero-point terms. A learned potential proposed the structures, r²SCAN+rVV10 converged them, and any other method is a single point on those. This sort of step missed our check against measurements. Against 3 measured activation energies of hydrides' and HCl's sticking on Si(001) and Ge(001), with zero-point terms added and the lowest of our mechanisms for each, r²SCAN+rVV10 was off by 0.33 eV on average (98% of their mean size), and too low in each. On the same structures the error was 0.26 eV (77%) in HSE06-D3(BJ), 0.21 eV (62%) in rev-vdW-DF2, 0.19 eV (57%) in RPBE. An apparent activation energy of sticking is only a rough measure of the saddle's energy from the gas. RPBE has no dispersion term, so can put a state that dispersion binds, as it does a large adsorbed molecule, far too high. The methods' agreement is therefore also counted without it."], "members": [{"member": "Ge, at neighbouring atoms of two dimers in one row (bare Ge and bare Ge)", "note": "Its own record lists a doubt.", "r²SCAN+rVV10": 0.24, "HSE06-D3(BJ)": 0.25, "rev-vdW-DF2": 0.33, "RPBE": 0.7}, {"member": "Si, at neighbouring atoms of two dimers in one row (bare Si and bare Si)", "note": "Its own record lists a doubt.", "r²SCAN+rVV10": -0.01, "HSE06-D3(BJ)": -0.05, "rev-vdW-DF2": 0.02, "RPBE": 0.4}], "agreement": {"margin": 0.03, "all methods but RPBE": {"on_each_member's_sign": {"agree": 1, "disagree": 0, "too_close_to_tell": 1}, "on_each_pair's_order": {"agree": 1, "disagree": 0}}, "all methods": {"on_each_member's_sign": {"agree": 1, "disagree": 1}, "on_each_pair's_order": {"agree": 1, "disagree": 0}}, "HSE06-D3(BJ) against r²SCAN+rVV10": {"on_each_member's_sign": {"agree": 1, "disagree": 0, "too_close_to_tell": 1}, "on_each_pair's_order": {"agree": 1, "disagree": 0}, "mean_difference": -0.015, "mean_absolute_difference_as_percent_of_the_mean_size": 20.0, "mean_absolute_difference_in_changes_between_members_as_percent_of_their_mean_size": 20.0}, "rev-vdW-DF2 against r²SCAN+rVV10": {"on_each_member's_sign": {"agree": 1, "disagree": 0, "too_close_to_tell": 1}, "on_each_pair's_order": {"agree": 1, "disagree": 0}, "mean_difference": 0.06, "mean_absolute_difference_as_percent_of_the_mean_size": 48.0, "mean_absolute_difference_in_changes_between_members_as_percent_of_their_mean_size": 24.0}, "RPBE against r²SCAN+rVV10": {"on_each_member's_sign": {"agree": 1, "disagree": 0, "too_close_to_tell": 1}, "on_each_pair's_order": {"agree": 1, "disagree": 0}, "mean_difference": 0.435, "mean_absolute_difference_as_percent_of_the_mean_size": 348.0, "mean_absolute_difference_in_changes_between_members_as_percent_of_their_mean_size": 20.0}}}, {"quantity": "the adsorption energy, in eV", "methods_and_checks": ["Plane-wave PAW DFT on slabs in the DFT code, with no zero-point terms. A learned potential proposed the structures, r²SCAN+rVV10 converged them, and any other method is a single point on those. This sort of step missed our check against measurements. Against 3 measured activation energies of hydrides' and HCl's sticking on Si(001) and Ge(001), with zero-point terms added and the lowest of our mechanisms for each, r²SCAN+rVV10 was off by 0.33 eV on average (98% of their mean size), and too low in each. On the same structures the error was 0.26 eV (77%) in HSE06-D3(BJ), 0.21 eV (62%) in rev-vdW-DF2, 0.19 eV (57%) in RPBE. An apparent activation energy of sticking is only a rough measure of the saddle's energy from the gas. RPBE has no dispersion term, so can put a state that dispersion binds, as it does a large adsorbed molecule, far too high. The methods' agreement is therefore also counted without it."], "members": [{"member": "Ge, at neighbouring atoms of two dimers in one row (bare Ge and bare Ge)", "note": "Its own record lists a doubt.", "r²SCAN+rVV10": -0.37, "HSE06-D3(BJ)": -0.48, "rev-vdW-DF2": -0.28, "RPBE": 0.22}, {"member": "Si, at neighbouring atoms of two dimers in one row (bare Si and bare Si)", "note": "Its own record lists a doubt.", "r²SCAN+rVV10": -0.43, "HSE06-D3(BJ)": -0.56, "rev-vdW-DF2": -0.39, "RPBE": 0.16}], "agreement": {"margin": 0.03, "all methods but RPBE": {"on_each_member's_sign": {"agree": 2, "disagree": 0}, "on_each_pair's_order": {"agree": 1, "disagree": 0}}, "all methods": {"on_each_member's_sign": {"agree": 0, "disagree": 2}, "on_each_pair's_order": {"agree": 1, "disagree": 0}}, "HSE06-D3(BJ) against r²SCAN+rVV10": {"on_each_member's_sign": {"agree": 2, "disagree": 0}, "on_each_pair's_order": {"agree": 1, "disagree": 0}, "mean_difference": -0.12, "mean_absolute_difference_as_percent_of_the_mean_size": 30.0, "mean_absolute_difference_in_changes_between_members_as_percent_of_their_mean_size": 33.3}, "rev-vdW-DF2 against r²SCAN+rVV10": {"on_each_member's_sign": {"agree": 2, "disagree": 0}, "on_each_pair's_order": {"agree": 1, "disagree": 0}, "mean_difference": 0.065, "mean_absolute_difference_as_percent_of_the_mean_size": 16.2, "mean_absolute_difference_in_changes_between_members_as_percent_of_their_mean_size": 83.3}, "RPBE against r²SCAN+rVV10": {"on_each_member's_sign": {"agree": 0, "disagree": 2}, "on_each_pair's_order": {"agree": 1, "disagree": 0}, "mean_difference": 0.59, "mean_absolute_difference_as_percent_of_the_mean_size": 147.5, "mean_absolute_difference_in_changes_between_members_as_percent_of_their_mean_size": 0.0}}}, {"quantity": "the reaction energy, in eV", "methods_and_checks": ["Plane-wave PAW DFT on slabs in the DFT code, with no zero-point terms. A learned potential proposed the structures, r²SCAN+rVV10 converged them, and any other method is a single point on those. This sort of step missed our check against measurements. Against 3 measured activation energies of hydrides' and HCl's sticking on Si(001) and Ge(001), with zero-point terms added and the lowest of our mechanisms for each, r²SCAN+rVV10 was off by 0.33 eV on average (98% of their mean size), and too low in each. On the same structures the error was 0.26 eV (77%) in HSE06-D3(BJ), 0.21 eV (62%) in rev-vdW-DF2, 0.19 eV (57%) in RPBE. An apparent activation energy of sticking is only a rough measure of the saddle's energy from the gas. RPBE has no dispersion term, so can put a state that dispersion binds, as it does a large adsorbed molecule, far too high. The methods' agreement is therefore also counted without it."], "members": [{"member": "Ge, at neighbouring atoms of two dimers in one row (bare Ge and bare Ge)", "note": "Its own record lists a doubt.", "r²SCAN+rVV10": -1.32, "HSE06-D3(BJ)": -1.35, "rev-vdW-DF2": -0.98, "RPBE": -0.64}, {"member": "Si, at neighbouring atoms of two dimers in one row (bare Si and bare Si)", "note": "Its own record lists a doubt.", "r²SCAN+rVV10": -2.14, "HSE06-D3(BJ)": -2.14, "rev-vdW-DF2": -1.73, "RPBE": -1.39}], "agreement": {"margin": 0.03, "all methods but RPBE": {"on_each_member's_sign": {"agree": 2, "disagree": 0}, "on_each_pair's_order": {"agree": 1, "disagree": 0}}, "all methods": {"on_each_member's_sign": {"agree": 2, "disagree": 0}, "on_each_pair's_order": {"agree": 1, "disagree": 0}}, "HSE06-D3(BJ) against r²SCAN+rVV10": {"on_each_member's_sign": {"agree": 2, "disagree": 0}, "on_each_pair's_order": {"agree": 1, "disagree": 0}, "mean_difference": -0.015, "mean_absolute_difference_as_percent_of_the_mean_size": 0.9, "mean_absolute_difference_in_changes_between_members_as_percent_of_their_mean_size": 3.7}, "rev-vdW-DF2 against r²SCAN+rVV10": {"on_each_member's_sign": {"agree": 2, "disagree": 0}, "on_each_pair's_order": {"agree": 1, "disagree": 0}, "mean_difference": 0.375, "mean_absolute_difference_as_percent_of_the_mean_size": 21.7, "mean_absolute_difference_in_changes_between_members_as_percent_of_their_mean_size": 8.5}, "RPBE against r²SCAN+rVV10": {"on_each_member's_sign": {"agree": 2, "disagree": 0}, "on_each_pair's_order": {"agree": 1, "disagree": 0}, "mean_difference": 0.715, "mean_absolute_difference_as_percent_of_the_mean_size": 41.3, "mean_absolute_difference_in_changes_between_members_as_percent_of_their_mean_size": 8.5}}}]}